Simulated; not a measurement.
{"reaction": "[TiO(C₃H₂O₄)(OH)₂]²⁻ + C₃H₄O₄ ⇌ [Ti(C₃H₂O₄)₂(OH)₂]²⁻ + H₂O", "what": "Exchange of hydroxide, oxide or water for C₃H₄O₄, to give Ti(IV) with 2 × malonate, at a net charge of −2", "ligand": {"name": "malonate", "as_a_neutral_molecule": "C₃H₄O₄", "SMILES_without_its_movable_protons,_and_with_its_donors_numbered": "[O-:1]C(=[O:2])CC([O-:3])=[O:4]"}, "about": "An equilibrium in water at 25 °C and infinite dilution, of the sort that decides what wet etches, cleans and polishes dissolve and keep in solution. A complex here has one central atom, and is given in its lowest form found, with whatever number of bound waters that has. Ions and ligands are crossed to fill series, so many of these species would really precipitate, polymerise or react further, or form too slowly to be seen, and none of that is considered.", "series": ["Exchange of hydroxide, oxide or water for C₃H₄O₄, to give M(IV) with 2 × malonate, at a net charge of −2", "Exchange of hydroxide, oxide or water for L, with a charge of 0, to give Ti(IV) with 2 × L, at a net charge of −2", "Exchange of hydroxide, oxide or water for C₃H₄O₄, to give Ti(IV) with n × malonate, at a net charge of −2", "Exchange of hydroxide, oxide or water for C₃H₄O₄, to give Ti(IV) with 2 × malonate, at a net charge of q"], "method": {"solvent": "There are two models of the water, both inside a continuum. The fuller one gives each solute 12 explicit outer waters, beyond any that are bound to its centre. The other has no outer waters. The continuum has no hydrogen bonds, and hydrates small or highly charged ions too weakly, so without outer waters a reaction that neutralises charge is often too favourable by many powers of ten.", "structures": "The learned potential OrbMol-v2, with a cheap continuum and corrections from DFT, searched the number of bound waters, the donors, the protons' places, the shape and the conformation. The lowest forms were then relaxed in B3LYP-D4 by PySCF, in C-PCM water with SMD's radii, with def2-SVP on H to F, def2-TZVP on heavier atoms (less the main groups' f functions), and diffuse functions on N, chalcogens and halogens. They were ranked by their free energy in ωB97M-V, the main method, less 8 kJ/mol for each bound water, which is our estimate of its gain from outer waters. The lowest was given outer waters, as were any close second and any likely form with one or two more bound waters, which may last only among outer ones. The lowest of those was then taken, by that method and the potential's vibrations, or by DFT's own where those were in doubt. It's used in every method. The model with no outer waters uses the form from which that cluster was begun, which needn't be its own lowest. Except under its clusters, a species is described below as it is with no outer waters.", "outer_waters": "The learned potential searched about 250 arrangements of the outer waters on that form, and B3LYP-D4 relaxed the whole of the likeliest cluster in which the solute keeps its protons and ligands. Its vibrations are from one-sided differences of DFT's forces, less the potential's estimate of their anharmonic error. A solute X has the chemical potential of X(H₂O)₁₂, less that of (H₂O)₁₂ at a twelfth of the liquid's concentration. One minimum so stands for the liquid's many arrangements. Bound waters may come off as it relaxes, which leaves more than 12 outer ones, and those further ones are subtracted at water's own chemical potential. The solute's conformation isn't searched again among the waters, so it may keep an inner hydrogen bond that they would really open. A free ligand, or an ion with only water's ligands, usually has the mean of two or three independent searches. Any CCSD(T) value with outer waters is ωB97M-V's, plus what CCSD(T) changes in the reaction without them, in which each proton is for this counted as H₃O⁺ less H₂O. There is none if a species has another form among the waters.", "free_energies": "All methods share the terms for nuclear motion: a rigid rotor with B3LYP-D4's unscaled harmonic vibrations, from differences of its forces, with Grimme's free-rotor entropy for modes under about 100 cm⁻¹. Small imaginary wavenumbers, which waters' nearly free turns often give, count as real. The terms include the spin's multiplicity and the symmetry number, which for a complex and its clusters is that of its donors on the nearest ideal polyhedron, halved if it's chiral and its ligand isn't. A linear complex has the whole molecule's, if that is larger. Other forms, conformers and orbital degeneracy aren't counted. Solutes are at 1 mol/L, and water is the pure liquid.", "stand_ins": "So it searched again, with a closed-shell element standing in for the centre, for the forms and outer waters of [TiO(C₃H₂O₄)(OH)₂]²⁻, and for the forms and outer waters of [Ti(C₃H₂O₄)₂(OH)₂]²⁻. DFT relaxed both results with the real element, and the second was taken if it was clearly lower or a new form.", "open_forms": "Where one of the free ligand's lowest forms was closed by a hydrogen bond from an acidic OH, its open conformers were searched too, and the lowest was also given outer waters, unless it lay far higher.", "energies": "Final energies are single points by PySCF, in the def2-TZVPD basis with density fitting, in SMD's continuum of water at 25 °C, with SMD18's radii for Br and I and at least 2 Å for each metal. Elements past Kr have def2's scalar-relativistic core potentials, and there is no other relativity, no spin–orbit coupling and no counterpoise correction. The second continuum is C-PCM, with 1.2 times the van der Waals radii (1.32 Å for H, and at least 2.4 Å for metals) and no surface tensions. The values in a vacuum are on the same structures. There most ions with two or more negative charges don't bind their last electrons, which only the basis holds in. ωB97M-V was repeated in def2-QZVPPD, as a check of the basis. Psi4 repeated ωB97M-V as a second code, with PCMSolver's IEF-PCM on the same spheres, in the median of five tilings. It began from PySCF's orbitals in a small basis, and took from PySCF SMD's surface tensions and any core potentials' integrals.", "water": "With outer waters, a water molecule's chemical potential is the step from (H₂O)₁₂ to (H₂O)₁₃, by the means of about 16 searches of each. Without them, it's that of one molecule in the continuum, at 55.34 mol/L.", "properties": "Charges, spins and Wiberg's bond orders are of ωB97M-V's orbitals in SMD, in intrinsic atomic orbitals that are built on the free atoms' Hartree–Fock orbitals. The frontier levels are that calculation's too, where the lowest empty one is often a diffuse state, and the dipole is about the centre of mass.", "tests": "Of 464 species that were searched again with twice the starts, 13 came out over 14 kJ/mol lower with outer waters, which is 2.5 powers of ten in a constant, and 13 as much higher. The largest fall was 25 kJ/mol. Of 925 searches of outer waters on ions that had several, 1 ended over 25 kJ/mol above their middle one, or the lower of two. Such a stray is left out, but wouldn't be noticed in a complex with a ligand, which nearly always has only one. In 189 reactions with no outer waters, ωB97M-V/def2-QZVPPD was 2.9 kJ/mol from the main method on average (4.2% of their free energies' mean size). In 189 reactions with no outer waters, ωB97M-V by Psi4 was 0.9 kJ/mol from the main method on average (1.3% of their free energies' mean size).", "runs": "The runs below include those on rival forms, whose warnings needn't apply to the forms that are used."}, "results": [{"model": "with 12 outer waters", "equation": "[TiO(C₃H₂O₄)(OH)₂]²⁻ + C₃H₄O₄ ⇌ [Ti(C₃H₂O₄)₂(OH)₂]²⁻ + H₂O", "known_error": "We found too few measured constants of this sort to check it. As a rough guide, this is the check of our binding constants. Against 553 binding constants that were measured, or follow from measured constants, ωB97M-V's values with 12 outer waters were 2.5 powers of ten off on average (50% of their mean size), with a mean error of +1.8.", "scatter": "Independent searches of one solute's outer waters scatter by about 6 kJ/mol, which here is a standard deviation of about 1.5 in the value.", "log₁₀ K of exchange": {"ωB97M-V": 10.6, "PBE0-D3(BJ)": 9.7, "r²SCAN-D4": 10.3}, "agreement": "The 3 methods agree in sign, and span 0.9, or 8% of ωB97M-V's value. They share the structures and the model of the water, whose errors aren't in that spread."}, {"model": "with no outer waters", "equation": "[TiO(C₃H₂O₄)(OH)₂]²⁻ + C₃H₄O₄ ⇌ [Ti(C₃H₂O₄)₂(OH)₂]²⁻ + H₂O", "known_error": "We found too few measured constants of this sort to check it. As a rough guide, this is the check of our binding constants. Against 553 binding constants that were measured, or follow from measured constants, ωB97M-V's values with no outer waters were 9.3 powers of ten off on average (185% of their mean size), with a mean error of +9.3.", "log₁₀ K of exchange": {"ωB97M-V": 13.2, "PBE0-D3(BJ)": 13.6, "r²SCAN-D4": 14.8, "LC-ωPBE-D3(BJ)": 12.8}, "agreement": "The 4 methods agree in sign, and span 2.0, or 15% of ωB97M-V's value. They share the structures and the model of the water, whose errors aren't in that spread.", "in_another_continuum": {"ωB97M-V in C-PCM": 15.8}, "repeats": {"ωB97M-V": 13.2, "ωB97M-V/def2-QZVPPD": 13.16, "ωB97M-V by Psi4": 13.23}}], "free_energy's_parts_kJ_per_mol": {"ωB97M-V energy in a vacuum": -216.0, "ωB97M-V SMD solvation": 118.9, "B3LYP-D4 nuclear motion, with spin and symmetry": 21.8, "total with no outer waters": -75.4, "ωB97M-V change to the model with outer waters": 14.7, "total with 12 outer waters": -60.6}, "species": [{"species": "[TiO(C₃H₂O₄)(OH)₂]²⁻", "spin": "singlet", "coordination_number": 5, "shape": "distorted square pyramidal", "opposite_each_other": ["OH and carboxyl O of C₃H₂O₄"], "bonds_to_the_centre": [{"donor": "carboxyl O of C₃H₂O₄", "B3LYP-D4_lengths_Å": [2.058, 2.091], "ωB97M-V_bond_orders": [0.41, 0.38]}, {"donor": "O", "B3LYP-D4_lengths_Å": [1.673], "ωB97M-V_bond_orders": [1.76]}, {"donor": "OH", "B3LYP-D4_lengths_Å": [1.914, 1.933], "ωB97M-V_bond_orders": [0.75, 0.68]}], "ωB97M-V_charges_e": {"Ti": 1.38, "C₃H₂O₄": -1.48, "OH, on average": -0.54, "O": -0.82}, "most_positive_proton": {"on": "O", "ωB97M-V_charge_e": 0.381, "B3LYP-D4_bond_length_Å": 0.969}, "ωB97M-V_levels_eV": {"highest filled": -9.783, "lowest empty": 0.873}, "ωB97M-V_dipole_D": 2.8, "ωB97M-V_SMD_solvation_energy_kJ_per_mol": -806.8, "B3LYP-D4_zero_point_energy_kJ_per_mol": 215.7, "symmetry_number": 1, "searched": {"relaxations by the learned potential": 440, "constitutions ranked by DFT": 59, "forms that DFT began to relax": 18}, "other_forms": [{"form": "[TiO(C₃H₂O₄)(OH)₂(H₂O)]²⁻", "spin": "singlet", "shape": "octahedral", "donors": {"carboxyl O of C₃H₂O₄": 2, "OH": 2, "O": 1, "H₂O": 1}, "free_energy_above_it_with_no_outer_waters_kJ_per_mol": {"ωB97M-V": 17.0, "PBE0-D3(BJ)": 22.1, "r²SCAN-D4": 14.4, "LC-ωPBE-D3(BJ)": 22.7}}, {"form": "[Ti(C₃H₂O₄)(OH)₄]²⁻", "spin": "singlet", "shape": "trigonal bipyramidal", "donors": {"carboxyl O of C₃H₂O₄": 1, "OH": 4}, "free_energy_above_it_with_no_outer_waters_kJ_per_mol": {"ωB97M-V": 23.0, "PBE0-D3(BJ)": 20.0, "r²SCAN-D4": 14.0, "LC-ωPBE-D3(BJ)": 29.6}}], "forms_compared_with_outer_waters": {"about": "Each is from its own search, and as DFT left it. Their free energies are by ωB97M-V and the learned potential's vibrations, and are unsure by about 10 kJ/mol. ", "forms": [{"form": "[TiO(C₃H₂O₄)(OH)₂]²⁻", "spin": "singlet", "shape": "square pyramidal", "donors": {"carboxyl O of C₃H₂O₄": 2, "OH": 2, "O": 1}, "free_energy_kJ_per_mol": 0}, {"form": "[TiO(C₃H₂O₄)(OH)₂(H₂O)]²⁻", "spin": "singlet", "shape": "octahedral", "donors": {"carboxyl O of C₃H₂O₄": 2, "OH": 2, "O": 1, "H₂O": 1}, "free_energy_kJ_per_mol": 26}]}, "its_clusters_with_outer_waters": [{"hydrogen_bonds_given_to_the_outer_waters": 2, "hydrogen_bonds_taken_from_them": 9, "ωB97M-V_charge_on_them_e": -0.57, "B3LYP-D4_bonds_to_the_centre_Å": {"carboxyl O of C₃H₂O₄": [2.026, 2.03], "O": [1.696], "OH": [1.917, 1.931]}, "ωB97M-V_chemical_potential_less_that_with_no_outer_waters_kJ_per_mol": -31.6}]}, {"species": "C₃H₄O₄", "spin": "singlet", "the_ligands'_movable_protons_are_on": {"carboxyl O": 2}, "most_positive_proton": {"on": "O", "ωB97M-V_charge_e": 0.434, "B3LYP-D4_bond_length_Å": 0.977}, "ωB97M-V_most_negative_donor's_charge_e": -0.59, "ωB97M-V_levels_eV": {"highest filled": -10.992, "lowest empty": 0.852}, "ωB97M-V_dipole_D": 4.01, "ωB97M-V_SMD_solvation_energy_kJ_per_mol": -56.5, "B3LYP-D4_zero_point_energy_kJ_per_mol": 200.4, "symmetry_number": 1, "searched": {"relaxations by the learned potential": 352, "constitutions ranked by DFT": 2, "forms that DFT began to relax": 8}, "other_forms": [{"form": "C₃H₄O₄", "spin": "singlet", "the_ligands'_movable_protons_are_on": {"carboxyl O": 2}, "conformation": "closed by a hydrogen bond from an acidic OH to another of its oxygens", "free_energy_above_it_with_no_outer_waters_kJ_per_mol": {"ωB97M-V": -3.6, "PBE0-D3(BJ)": -7.9, "r²SCAN-D4": -8.0, "LC-ωPBE-D3(BJ)": -5.3}}], "forms_compared_with_outer_waters": {"about": "Each is from its own search, and as DFT left it. Their free energies are by ωB97M-V and the learned potential's vibrations, and are unsure by about 10 kJ/mol. ", "forms": [{"form": "C₃H₄O₄", "spin": "singlet", "the_ligands'_movable_protons_are_on": {"carboxyl O": 2}, "free_energy_kJ_per_mol": 0}, {"form": "C₃H₄O₄", "spin": "singlet", "the_ligands'_movable_protons_are_on": {"carboxyl O": 2}, "conformation": "closed by a hydrogen bond from an acidic OH to another of its oxygens", "free_energy_kJ_per_mol": 7}]}, "its_clusters_with_outer_waters": [{"hydrogen_bonds_given_to_the_outer_waters": 2, "hydrogen_bonds_taken_from_them": 4, "ωB97M-V_charge_on_them_e": 0.11, "ωB97M-V_chemical_potential_less_that_with_no_outer_waters_kJ_per_mol": 4.6}, {"hydrogen_bonds_given_to_the_outer_waters": 2, "hydrogen_bonds_taken_from_them": 5, "ωB97M-V_charge_on_them_e": 0.05, "ωB97M-V_chemical_potential_less_that_with_no_outer_waters_kJ_per_mol": -3.6}, {"hydrogen_bonds_given_to_the_outer_waters": 2, "hydrogen_bonds_taken_from_them": 3, "ωB97M-V_charge_on_them_e": 0.13, "ωB97M-V_chemical_potential_less_that_with_no_outer_waters_kJ_per_mol": 4.9}]}, {"species": "[Ti(C₃H₂O₄)₂(OH)₂]²⁻", "spin": "singlet", "coordination_number": 6, "shape": "octahedral", "opposite_each_other": ["OH and carboxyl O of C₃H₂O₄", "OH and carboxyl O of C₃H₂O₄", "carboxyl O of C₃H₂O₄ and carboxyl O of C₃H₂O₄"], "bonds_to_the_centre": [{"donor": "carboxyl O of C₃H₂O₄", "B3LYP-D4_lengths_Å": [1.995, 1.996, 2.055, 2.056], "ωB97M-V_bond_orders": [0.52, 0.52, 0.43, 0.43]}, {"donor": "OH", "B3LYP-D4_lengths_Å": [1.842, 1.843], "ωB97M-V_bond_orders": [0.97, 0.97]}], "ωB97M-V_charges_e": {"Ti": 1.46, "C₃H₂O₄, on average": -1.36, "OH, on average": -0.37}, "most_positive_proton": {"on": "O", "ωB97M-V_charge_e": 0.407, "B3LYP-D4_bond_length_Å": 0.969}, "ωB97M-V_levels_eV": {"highest filled": -9.919, "lowest empty": 0.458}, "ωB97M-V_dipole_D": 0.18, "ωB97M-V_SMD_solvation_energy_kJ_per_mol": -713.6, "B3LYP-D4_zero_point_energy_kJ_per_mol": 352.1, "symmetry_number": 1.0, "searched": {"relaxations by the learned potential": 616, "constitutions ranked by DFT": 64, "forms that DFT began to relax": 18}, "other_forms": [{"form": "[TiO(C₃H₂O₄)₂]²⁻", "spin": "singlet", "shape": "square pyramidal", "donors": {"carboxyl O of C₃H₂O₄": 4, "O": 1}, "free_energy_above_it_with_no_outer_waters_kJ_per_mol": {"ωB97M-V": 1.9, "PBE0-D3(BJ)": -1.6, "r²SCAN-D4": 10.0, "LC-ωPBE-D3(BJ)": -7.6}}], "B3LYP-D4_harmonic_wavenumbers_cm⁻¹": "38 42 52 79 92 102 103 133 150 173 206 214 222 225 253 255 288 308 322 336 340 400 413 443 451 458 513 548 552 634 643 650 651 714 718 799 801 955 965 967 968 980 981 1170 1171 1292 1292 1327 1331 1380 1382 1403 1428 1615 1618 1638 1656 3054 3055 3158 3158 3802 3805", "B3LYP-D4_atoms_Å": "Ti 0.000 0.000 0.000; O 0.837 -0.787 1.705; C 0.385 -1.556 2.631; O 1.043 -1.855 3.638; C -1.035 -2.086 2.478; C -1.455 -2.454 1.065; O -1.124 -1.645 0.109; O -2.114 -3.480 0.859; H -1.194 -2.937 3.149; H -1.706 -1.270 2.802; O 1.041 1.656 0.400; C 1.051 2.505 1.377; O 1.760 3.518 1.361; C 0.178 2.205 2.585; C -1.218 1.676 2.281; O -1.342 0.856 1.299; O -2.172 2.026 2.992; H 0.114 3.089 3.229; H 0.693 1.410 3.153; O -0.986 0.634 -1.422; O 1.391 -0.685 -0.994; H -1.923 0.876 -1.378; H 2.263 -0.920 -0.642", "its_clusters_with_outer_waters": [{"hydrogen_bonds_given_to_the_outer_waters": 2, "hydrogen_bonds_taken_from_them": 9, "ωB97M-V_charge_on_them_e": -0.39, "B3LYP-D4_bonds_to_the_centre_Å": {"carboxyl O of C₃H₂O₄": [1.974, 1.974, 2.057, 2.063], "OH": [1.842, 1.855]}, "ωB97M-V_chemical_potential_less_that_with_no_outer_waters_kJ_per_mol": -23.9}], "the_first_cluster's_B3LYP-D4_atoms_Å": "Ti 0.000 0.000 0.000; O 0.787 -0.612 1.799; C 0.349 -1.351 2.746; O 1.065 -1.700 3.705; C -1.109 -1.782 2.708; C -1.666 -2.143 1.342; O -1.167 -1.563 0.305; O -2.599 -2.954 1.244; H -1.286 -2.604 3.411; H -1.700 -0.916 3.057; O 1.077 1.638 0.230; C 1.245 2.490 1.184; O 2.219 3.254 1.208; C 0.232 2.521 2.317; C -1.170 2.036 1.992; O -1.309 1.046 1.203; O -2.154 2.594 2.529; H 0.203 3.525 2.756; H 0.624 1.838 3.093; O -1.021 0.483 -1.455; O 1.414 -0.825 -0.874; H -2.011 0.579 -1.347; H 2.290 -0.886 -0.392; O 4.158 1.921 -0.454; H 3.666 1.689 -1.272; H 3.516 2.437 0.080; O 0.740 -3.191 -2.081; H 1.052 -2.358 -1.646; H 1.394 -3.373 -2.772; O 3.655 -0.972 3.113; H 2.737 -1.244 3.367; H 4.234 -1.653 3.486; O -1.553 -1.879 -2.980; H -0.784 -2.447 -2.742; H -1.327 -1.020 -2.564; O 0.177 2.268 -3.237; H -0.333 1.688 -2.629; H 1.087 1.916 -3.146; O -4.411 1.439 1.382; H -5.112 2.107 1.369; H -3.640 1.878 1.818; O 3.811 -0.759 0.346; H 4.005 0.190 0.169; H 3.752 -0.838 1.328; O 2.625 0.972 -2.636; H 2.166 0.274 -2.111; H 3.095 0.499 -3.339; O -5.660 -4.047 -2.205; H -5.214 -4.878 -2.425; H -4.938 -3.453 -1.885; O -3.716 -2.330 -1.303; H -3.338 -2.618 -0.441; H -2.938 -2.264 -1.911; O -1.899 4.649 4.346; H -2.796 4.785 4.685; H -1.987 3.913 3.694; O -3.692 0.503 -1.145; H -3.947 0.823 -0.248; H -3.815 -0.473 -1.126"}], "run_times": ["a search by a learned potential (OrbMol-v2, with a cheap continuum), with single points and forces by B3LYP-D4 in C-PCM water in PySCF, 2 runs (24 to 32 atoms): 530 to 1,184 s each on 16 vCPUs (AMD EPYC).", "relaxation of the likeliest forms by B3LYP-D4 in C-PCM water, in PySCF, 2 runs (18 to 24 atoms): 640 to 688 s each on 8 vCPUs (AMD EPYC).", "a search by a learned potential (OrbMol-v2, with a cheap continuum and a closed-shell stand-in for the centre), with single points and forces by B3LYP-D4 in C-PCM water in PySCF, 2 runs (24 to 32 atoms): 757 to 1,813 s each on 16 vCPUs (AMD EPYC).", "a search by a learned potential (OrbMol-v2, with a cheap continuum), with single points by B3LYP-D4 in C-PCM water in PySCF, 2 runs (3 to 11 atoms): 18 to 197 s each on 8 vCPUs (AMD EPYC).", "relaxation of the likeliest forms by B3LYP-D4 in C-PCM water, in PySCF, 3 runs (3 to 11 atoms): 17 to 144 s each on 4 vCPUs (AMD EPYC).", "vibrations by B3LYP-D4 in C-PCM water, in PySCF, 3 runs (3 to 11 atoms): 5 to 209 s each on 4 vCPUs (AMD EPYC).", "def2-TZVPD single points in PySCF, in four functionals in SMD water, and in ωB97M-V also in C-PCM and a vacuum, 12 runs (3 to 18 atoms): 11 to 1,119 s each on 4 vCPUs (AMD EPYC, Intel Xeon).", "vibrations by B3LYP-D4 in C-PCM water, in PySCF, 5 runs (15 to 23 atoms): 322 to 858 s each on 16 vCPUs (AMD EPYC).", "a search for forms with more bound waters by a learned potential (OrbMol-v2, with a cheap continuum), with single points by B3LYP-D4 in C-PCM water in PySCF, 2 runs (21 to 26 atoms): 70 to 175 s each on 8 vCPUs (AMD EPYC, Intel Xeon).", "a search of outer waters by a learned potential (OrbMol-v2, with a cheap continuum), 9 runs (47 to 59 atoms): 768 to 1,605 s each on 32 vCPUs (AMD EPYC).", "relaxation with outer waters by B3LYP-D4 in C-PCM water, in PySCF, 10 runs (47 to 54 atoms): 398 to 2,262 s each on 16 vCPUs (AMD EPYC, Intel Xeon).", "a search of outer waters by a learned potential (OrbMol-v2, with a cheap continuum), with a closed-shell stand-in for the centre, 3 runs (51 to 59 atoms): 1,212 to 1,268 s each on 32 vCPUs (AMD EPYC, Intel Xeon).", "def2-TZVPD single points in PySCF, in three functionals in SMD water, 3 runs (51 to 59 atoms): 805 to 1,353 s each on 32 vCPUs (AMD EPYC).", "vibrations with outer waters by B3LYP-D4 in C-PCM water, in PySCF, 9 runs (47 to 59 atoms): 1,729 to 3,232 s each on 32 vCPUs (AMD EPYC, Intel Xeon).", "a search by a learned potential (OrbMol-v2, with a cheap continuum), with single points and forces by B3LYP-D4 in C-PCM water in PySCF (11 atoms): 156 s on 8 vCPUs (AMD EPYC).", "def2-TZVPD single points in PySCF, in three functionals in SMD water, 6 runs (47 atoms): 655 to 1,094 s each on 16 vCPUs (AMD EPYC, Intel Xeon).", "relaxation of the likeliest forms by B3LYP-D4 in C-PCM water, in PySCF, 2 runs (26 atoms): 854 to 1,106 s each on 16 vCPUs (AMD EPYC).", "def2-TZVPD single points in PySCF, in four functionals in SMD water, and in ωB97M-V also in C-PCM and a vacuum, 4 runs (20 to 23 atoms): 603 to 1,088 s each on 8 vCPUs (AMD EPYC).", "relaxation with outer waters by B3LYP-D4 in C-PCM water, in PySCF, 2 runs (59 atoms): 748 to 1,031 s each on 32 vCPUs (AMD EPYC).", "ωB97M-V/def2-QZVPPD single point in SMD water, in PySCF (15 atoms): 173 s on 8 vCPUs (AMD EPYC).", "ωB97M-V/def2-QZVPPD single point in SMD water, in PySCF, 2 runs (3 to 11 atoms): 8 to 79 s each on 4 vCPUs (AMD EPYC).", "ωB97M-V/def2-QZVPPD single point in SMD water, in PySCF (23 atoms): 415 s on 16 vCPUs (AMD EPYC)."]}